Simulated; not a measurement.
{"formula": "V6O13", "space_group": "Fmmm", "property": "barrier to an atom's migration", "of": {"atom": "O", "mechanism": "vacancy", "path": "the easiest"}, "method": {"name": "a search for hops in the learned potential PET-OMat, which gave no path to be calculated in r²SCAN+U (U = 1 eV on V)", "program": "UPET 0.3.1 and ASE 3.30", "known_error": "Nonmetals' vacancies in metals weren't tested against measurements, but plain r²SCAN missed 15 measured barriers of other vacancies by 0.12 eV on average; none of those tests was on a magnet."}, "notes": ["Within one search, any second potential only recalculates the energies, with no atom moved, and its figures aren't given here.", "The remaining notes are on the crystal's structure and ground state.", "A real form can lie above another if it is made at high pressure or temperature. DFT can also misrank two forms, as r²SCAN puts rutile above anatase, and hcp Co above bcc.", "r²SCAN+U can choose the wrong magnetic order, or give one to a crystal that really has none.", "A U can give moments to a compound with one d electron that really has none, as it does the metal SrVO₃, and VO₂, whose ions really pair."], "caution": "Some of these results are doubtful; see the notes after them.", "values": {"barrier_eV": null}, "structure": {"cell": {"a": 3.68, "b": 11.823, "c": 19.859}, "sites": [["V", "8h", 0, 0.1484, 0], ["V", "16m", 0, 0.1472, 0.1819], ["O", "4a", 0, 0, 0], ["O", "8h", 0, 0.3209, 0], ["O", "8i", 0, 0, 0.1972], ["O", "16m", 0, 0.1517, 0.0993], ["O", "16m", 0, 0.1769, 0.2983]], "relaxed_in": "r²SCAN+U (U = 1 eV on V)", "starting_structure": "a calculated one from the Materials Project"}, "ground_state": {"method": "r²SCAN+U", "program": "dft", "energy_above_hull_meV_per_atom": 14, "magnetic_order": "antiferromagnetic", "kind_of_order_is_decided_in_this_method": false}, "notes_on_the_results": {"notes": ["No barrier is given, since the perfect crystal is unstable in the learned potential PET-OMat: relaxed from small random shifts, its atoms end up to 0.1 Å from their sites, and its energy falls by 16 meV per atom, which is too far for the search to follow hops between those sites. That rests on structures that the potential relaxed and DFT didn't.", "The remaining notes are on the crystal's structure and ground state.", "The crystal lies 14 meV per atom above another structure of this formula, a measured one (COD 1542187) in space group C2/m.", "The magnetic order is undecided, since the lowest states are too close to rank with confidence.", "The crystal comes out as a metal with its U, which suits insulators: a U favours moments, and an order of charges or orbitals that would open a gap can be missed."]}, "run_times": {"this_property": ["The learned potential PET-OMat, relaxations and nudged elastic bands for a vacancy's hops, unfinished (113 atoms): 21 s on 16 vCPUs (Intel Xeon)."]}}